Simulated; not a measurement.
{"material": "amorphous SiO₂/largely crystalline HfO₂ with an oxide layer of 50% B and 50% Mg", "family": "dipole layers between amorphous silica and largely crystalline hafnia", "design": {"dopant": "Mg", "codopant": "B", "share": 50}, "added_cations_1e14_per_cm2": {"B": 3.63, "Mg": 3.63}, "method": "Learned potentials made this structure. NEP89 quenched the two films, and PET-MAD relaxed them, and then, with every mass set to 25 u, melted the middle of the stack at 5000 K, held it at 3200 K for 4.5 ps, cooled it to 1400 K in 9 ps and then to 100 K, and relaxed it. r²SCAN at 500 eV (PAW, Γ point, dipole correction) then relaxed it for up to 12 steps, towards 0.12 eV/Å. Atoms tagged 0 stayed where the potentials put them, and those tagged 2 moved as one body. The undoped stacks' and crystalline oxides' values were calculated beforehand in the DFT code, with the same PAW files. A threshold shift is the vacuum step of a blank, which is the same stack with a layer of HfO₂, less this stack's.", "check_against_measurements": "This method missed its check: for six elements, differences between mean shifts were 0.32 V off, where 0.25 was allowed and predicting no change gives 0.44. That supports a large change's direction, and not its size. The other quantities are unchecked.", "limits": "There is no silicon channel, gate metal or fixed charge, and the layer was put at the interface by hand. The potentials have no explicit long-range electrostatics. PET-MAD's energies favour large dipoles more than r²SCAN's do, so it probably exaggerates differences between layers. The slab's free faces can set its gap. The melt's height is fixed by an assumed volume for each oxide, which the added thickness mostly repeats.", "note": "This is one small glass. Its step scatters from glass to glass by 0.6 to 1.2 V, depending on the layer, so only the mean of many is a prediction. A state's shares are as the DFT code divides it among the atoms, and another division would give other shares.", "zero_of_the_shifts": "The blank only adds HfO₂ to HfO₂, which should shift nothing, yet its vacuum step lies 0.26 ± 0.05 V from that of the stack with no layer, for an unknown cause. So the zero of these shifts is unsure by about that much, and those from the blank were mostly more negative than the measured ones. This layer's mean shift is negative from the blank and positive from the stack with no layer, so the calculation doesn't show which way it moves a threshold.", "threshold_shift_of_all_cells_V": {"mean": -0.23, "standard_error": 0.079, "cells": 127, "mean_from_the_stack_with_no_layer": 0.039}, "r2SCAN": {"vacuum_step_hafnia_less_silica_eV": -1.342, "slab_gap_eV": 3.725, "highest_filled_state_shares": {"O": 0.93, "Si": 0.07, "Hf": 0.0, "B": 0.0, "Mg": 0.0}, "lowest_empty_state_shares": {"O": 0.4, "Si": 0.0, "Hf": 0.6, "B": 0.0, "Mg": 0.0}, "threshold_shift_V": -0.183, "largest_force_left_eV_per_angstrom": 0.117, "dopants": {"B": {"effective_coordination_number": 2.86, "oxygen_bond_angstrom": 1.367, "share_of_its_oxygens_on_Si": 0.27, "share_of_its_oxygens_on_Hf": 0.45}, "Mg": {"effective_coordination_number": 4.01, "oxygen_bond_angstrom": 1.995, "share_of_its_oxygens_on_Si": 0.5, "share_of_its_oxygens_on_Hf": 0.38}}, "Si_O_Si_bridges": 40, "oxygens_on_one_Si": 15, "O_O_bonds": 0}, "structure_from_the_learned_potentials": {"cell_angstrom": [10.5, 10.5, 28.0], "elements": "O Si Si O O O Si O O O O Si O Si Si O Si Si O O O Si Si O O O O O O O O O Si O O O Si Si O O O Si O O O O Si O Si O Si O O O O Si O O Si Si O O Si Si O O Si O Si O O O Hf O O Hf O O Hf O O O Hf Hf Hf O O Hf O O Hf O O Hf O O O Hf O O O O O O Hf Hf O O O O O O O O O O O Hf Hf O O O O O O Hf Hf O O Hf O O Hf Hf Hf O O O O Hf O Hf Hf Hf B O B B O O O O Mg O O B Mg Mg Mg O O O", "tags": "110111100111101011111011101101111001010000000011000001100111110010010000122122112221122122111222111111122111211212221221112122122211222221111221111111111111111111", "positions_angstrom": [[1.226, 2.147, 9.319], [1.72, 8.422, 9.286], [0.545, 3.571, 8.653], [5.575, 4.096, 14.477], [0.18, 4.428, 9.925], [2.14, 3.383, 16.859], [1.209, 0.835, 10.307], [4.433, 6.752, 5.066], [5.133, 9.379, 5.562], [7.769, 9.576, 9.979], [4.838, 5.469, 9.288], [9.689, 7.111, 10.816], [7.342, 1.576, 13.834], [8.955, 9.348, 6.703], [5.345, 7.35, 12.929], [5.259, 4.156, 5.122], [2.956, 8.67, 14.201], [7.525, 8.946, 11.467], [1.919, 7.559, 13.595], [3.372, 2.028, 7.538], [9.038, 2.491, 12.31], [8.358, 6.497, 7.957], [2.358, 1.163, 13.342], [5.255, 1.946, 9.65], [7.786, 5.115, 15.334], [4.256, 7.725, 7.504], [8.806, 6.618, 9.516], [8.843, 8.091, 11.757], [6.817, 6.023, 7.88], [2.36, 10.116, 13.924], [7.51, 10.169, 12.508], [6.215, 7.997, 11.705], [4.597, 1.509, 8.257], [9.848, 2.943, 7.679], [9.446, 10.3, 7.917], [4.446, 8.54, 13.545], [4.066, 5.213, 5.5], [9.267, 4.731, 15.876], [5.896, 3.523, 7.533], [5.955, 1.586, 5.607], [10.474, 4.151, 5.39], [6.244, 3.152, 5.987], [1.408, 8.662, 7.74], [2.59, 8.597, 5.499], [10.284, 9.016, 5.778], [8.441, 7.936, 7.277], [6.761, 2.381, 10.119], [10.139, 0.337, 10.349], [6.064, 0.06, 6.221], [7.864, 3.404, 5.8], [1.165, 8.214, 6.207], [2.559, 4.74, 5.053], [1.379, 4.453, 7.556], [7.925, 1.552, 9.357], [1.81, 1.152, 11.78], [1.242, 4.994, 6.004], [0.971, 6.608, 6.036], [2.674, 6.958, 9.313], [6.8, 5.04, 13.983], [8.839, 0.2, 9.398], [1.228, 1.924, 14.27], [6.996, 3.97, 9.74], [9.262, 3.897, 6.465], [3.867, 6.323, 8.293], [2.064, 9.927, 9.832], [5.434, 0.229, 7.721], [4.122, 8.143, 5.906], [0.524, 7.822, 10.188], [6.134, 4.733, 8.594], [9.126, 5.378, 7.106], [7.634, 10.082, 6.064], [3.843, 5.244, 7.1], [0.768, 2.162, 16.112], [5.62, 7.71, 21.13], [5.618, 10.433, 20.937], [8.757, 4.517, 18.99], [9.119, 7.709, 21.129], [7.371, 5.223, 22.892], [2.625, 7.694, 17.702], [8.936, 0.574, 16.872], [9.122, 10.433, 20.938], [0.368, 2.782, 22.942], [9.119, 3.93, 22.519], [9.874, 7.56, 17.864], [7.583, 9.615, 16.634], [3.868, 5.224, 22.892], [9.117, 2.459, 21.129], [4.087, 4.233, 16.184], [3.868, 8.032, 22.944], [7.369, 2.782, 22.947], [9.113, 0.465, 18.843], [1.231, 8.848, 18.569], [0.44, 1.098, 19.331], [9.12, 9.179, 22.52], [0.37, 8.031, 22.943], [0.37, 10.474, 22.894], [9.247, 5.564, 17.33], [1.884, 4.638, 18.729], [6.884, 3.773, 18.637], [4.159, 3.939, 18.512], [7.469, 6.213, 19.269], [5.878, 8.362, 17.179], [3.856, 9.315, 18.14], [0.368, 5.224, 22.892], [2.12, 3.929, 22.518], [1.563, 6.312, 15.066], [5.383, 5.628, 16.833], [5.082, 2.471, 16.477], [7.369, 10.472, 22.894], [3.837, 1.331, 19.256], [0.572, 6.344, 19.14], [9.121, 5.183, 20.934], [3.102, 8.12, 15.756], [2.12, 10.432, 20.937], [5.62, 5.184, 20.936], [5.62, 2.459, 21.131], [7.404, 1.373, 19.295], [5.62, 3.93, 22.519], [7.369, 6.595, 21.418], [2.491, 5.735, 17.019], [0.741, 7.507, 16.48], [1.595, 0.618, 16.958], [2.12, 2.458, 21.129], [8.427, 7.854, 16.334], [3.869, 2.783, 22.945], [3.869, 1.343, 21.42], [5.543, 5.455, 18.814], [7.37, 8.031, 22.946], [2.118, 5.183, 20.936], [2.12, 9.179, 22.52], [3.795, 1.778, 13.59], [3.257, 5.23, 14.503], [0.368, 6.594, 21.418], [5.62, 9.18, 22.52], [0.368, 1.344, 21.419], [2.119, 7.71, 21.127], [3.869, 10.473, 22.895], [9.509, 3.215, 16.321], [7.573, 4.786, 12.66], [2.19, 0.156, 18.739], [8.694, 9.071, 18.547], [7.368, 1.344, 21.42], [3.869, 6.595, 21.418], [5.524, 2.086, 18.399], [5.154, 9.413, 17.677], [6.718, 2.204, 11.704], [7.81, 2.154, 12.564], [7.278, 0.185, 13.735], [10.443, 5.219, 14.9], [4.422, 6.1, 12.496], [10.233, 5.982, 11.785], [2.44, 4.825, 12.312], [6.737, 6.844, 16.085], [5.852, 0.103, 17.626], [0.152, 3.75, 18.924], [3.385, 5.341, 13.047], [5.445, 2.144, 14.395], [9.238, 4.306, 11.713], [1.461, 5.561, 10.896], [6.918, 9.979, 14.813], [3.788, 6.568, 19.192], [6.306, 6.681, 14.109]]}, "structure_after_r2SCAN": {"cell_angstrom": [10.5, 10.5, 28.0], "elements": "O Si Si O O O Si O O O O Si O Si Si O Si Si O O O Si Si O O O O O O O O O Si O O O Si Si O O O Si O O O O Si O Si O Si O O O O Si O O Si Si O O Si Si O O Si O Si O O O Hf O O Hf O O Hf O O O Hf Hf Hf O O Hf O O Hf O O Hf O O O Hf O O O O O O Hf Hf O O O O O O O O O O O Hf Hf O O O O O O Hf Hf O O Hf O O Hf Hf Hf O O O O Hf O Hf Hf Hf B O B B O O O O Mg O O B Mg Mg Mg O O O", "tags": "110111100111101011111011101101111001010000000011000001100111110010010000122122112221122122111222111111122111211212221221112122122211222221111221111111111111111111", "positions_angstrom": [[1.228, 2.153, 9.203], [1.731, 8.47, 9.275], [0.545, 3.571, 8.653], [5.878, 4.44, 14.09], [0.203, 4.412, 9.943], [2.488, 3.854, 16.508], [1.294, 0.877, 10.205], [4.433, 6.752, 5.066], [5.133, 9.379, 5.562], [7.865, 9.606, 9.794], [4.831, 5.465, 9.282], [9.716, 7.171, 10.792], [7.454, 1.46, 13.818], [8.955, 9.348, 6.703], [5.361, 7.553, 12.498], [5.259, 4.156, 5.122], [3.138, 9.018, 13.894], [7.526, 8.987, 11.235], [2.079, 7.914, 13.309], [3.424, 2.071, 7.754], [9.198, 2.612, 12.513], [8.358, 6.497, 7.957], [2.568, 1.501, 13.097], [5.41, 1.869, 9.747], [8.11, 5.596, 14.895], [4.256, 7.725, 7.504], [8.854, 6.615, 9.499], [8.798, 8.129, 11.704], [6.817, 6.023, 7.88], [2.564, 10.481, 13.72], [7.363, 10.235, 12.245], [6.18, 8.095, 11.208], [4.676, 1.497, 8.371], [9.848, 2.943, 7.679], [9.446, 10.3, 7.917], [4.565, 8.81, 13.117], [4.066, 5.213, 5.5], [9.515, 5.141, 15.561], [5.896, 3.523, 7.533], [5.955, 1.586, 5.607], [10.474, 4.151, 5.39], [6.244, 3.152, 5.987], [1.408, 8.662, 7.74], [2.59, 8.597, 5.499], [10.284, 9.016, 5.778], [8.441, 7.936, 7.277], [6.869, 2.444, 10.194], [10.234, 0.361, 10.338], [6.064, 0.06, 6.221], [7.864, 3.404, 5.8], [1.165, 8.214, 6.207], [2.559, 4.74, 5.053], [1.379, 4.453, 7.556], [8.07, 1.637, 9.477], [1.964, 1.35, 11.583], [1.242, 4.994, 6.004], [0.971, 6.608, 6.036], [2.653, 6.969, 9.308], [7.083, 5.397, 13.588], [8.938, 0.264, 9.38], [1.472, 2.374, 13.958], [7.009, 3.998, 9.725], [9.262, 3.897, 6.465], [3.867, 6.323, 8.293], [2.154, 9.968, 9.781], [5.434, 0.229, 7.721], [4.122, 8.143, 5.906], [0.476, 7.98, 10.13], [6.134, 4.733, 8.594], [9.126, 5.378, 7.106], [7.634, 10.082, 6.064], [3.843, 5.244, 7.1], [1.044, 2.692, 15.786], [6.094, 8.286, 20.627], [6.093, 11.01, 20.434], [9.147, 4.92, 18.532], [9.594, 8.286, 20.626], [7.846, 5.8, 22.388], [2.827, 8.168, 17.412], [9.354, 0.97, 16.382], [9.596, 11.009, 20.434], [0.843, 3.359, 22.438], [9.594, 4.507, 22.015], [10.105, 8.034, 17.512], [7.912, 10.084, 16.372], [4.343, 5.8, 22.389], [9.592, 3.035, 20.626], [4.448, 4.691, 15.808], [4.343, 8.608, 22.441], [7.843, 3.358, 22.444], [9.598, 0.987, 18.354], [1.469, 9.494, 18.134], [0.887, 1.72, 18.832], [9.595, 9.756, 22.017], [0.844, 8.608, 22.44], [0.845, 11.051, 22.391], [9.612, 6.05, 16.942], [2.343, 5.128, 18.323], [7.219, 4.35, 18.147], [4.598, 4.523, 18.041], [7.978, 6.759, 18.779], [6.227, 8.761, 17.053], [4.148, 9.8, 17.76], [0.843, 5.801, 22.389], [2.594, 4.506, 22.015], [1.808, 6.673, 14.8], [5.75, 6.16, 16.299], [5.415, 2.906, 16.071], [7.844, 11.049, 22.391], [4.244, 1.905, 18.777], [1.151, 6.956, 18.646], [9.596, 5.76, 20.431], [3.367, 8.496, 15.433], [2.595, 11.009, 20.434], [6.094, 5.76, 20.432], [6.094, 3.035, 20.628], [7.931, 1.983, 18.771], [6.094, 4.507, 22.016], [7.843, 7.171, 20.915], [2.841, 6.222, 16.636], [0.97, 7.941, 16.125], [1.961, 1.142, 16.465], [2.594, 3.034, 20.626], [8.707, 8.302, 16.023], [4.344, 3.359, 22.441], [4.344, 1.92, 20.917], [6.001, 6.11, 18.265], [7.844, 8.608, 22.442], [2.593, 5.76, 20.432], [2.594, 9.756, 22.016], [4.021, 2.093, 13.243], [3.452, 5.523, 14.164], [0.843, 7.17, 20.914], [6.095, 9.756, 22.017], [0.842, 1.92, 20.916], [2.593, 8.286, 20.624], [4.344, 11.05, 22.392], [9.663, 3.67, 16.215], [7.833, 5.076, 12.269], [2.599, 0.712, 18.236], [8.969, 9.62, 18.174], [7.843, 1.92, 20.917], [4.343, 7.171, 20.914], [5.939, 2.633, 17.955], [5.481, 9.858, 17.392], [6.894, 2.385, 11.801], [7.989, 2.187, 12.652], [7.267, 0.088, 13.545], [10.795, 5.404, 14.63], [4.435, 6.316, 12.1], [10.422, 6.109, 11.73], [2.602, 4.839, 12.045], [6.922, 7.558, 15.454], [6.185, 0.559, 17.259], [0.587, 4.328, 18.557], [3.506, 5.488, 12.72], [5.664, 2.5, 13.992], [9.533, 4.346, 11.674], [1.557, 5.644, 10.727], [7.025, 9.75, 14.561], [4.215, 7.114, 18.738], [6.449, 6.979, 13.606]]}, "run_times": ["melt and quench of 2 cells with the learned potential PET-MAD, 64 runs (162 atoms): 2,674 to 4,575 s each on 4 vCPUs (AMD EPYC, Intel Xeon).", "r²SCAN relaxation, 128 runs (162 atoms): 99 to 1,332 s each on 16 vCPUs (AMD EPYC, Intel Xeon).", "HSE06 single point, 4 runs (162 atoms): 365 to 832 s each on 16 vCPUs (AMD EPYC, Intel Xeon)."]}